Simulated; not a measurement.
{"formula": "BaSi6ON8", "space_group": "Imm2", "property": "electronic permittivity and Born charges", "method": {"name": "HSE06 perturbation theory, with the ions held, on the structure from r²SCAN", "program": "dft", "known_error": "In our tests of HSE06 on 19 crystals without moments, the electronic permittivity was typically 2% from the measured one, and at worst 35% too low."}, "notes": ["The indices and the reflectance, at normal incidence, hold well below the gap and above the vibrations, and the polarisability is by Clausius and Mossotti's relation. A single permittivity is a mean over directions, and the single index and the reflectance follow from the mean electronic permittivity. The principal indices are listed lowest first, and the birefringence is their spread.", "Tensors have x along a and y in the plane of a and b, and a Born tensor is that of the atom at its site's listed position, with a row for each direction of the field. An element's sites are numbered in the structure's order.", "The structure's stability wasn't tested in HSE06.", "The remaining notes are on the crystal's structure and ground state.", "The gap in r²SCAN is typically 20 to 30% too narrow, by our tests."], "structure": {"cell": {"a": 8.121, "b": 9.716, "c": 4.841}, "sites": [["Ba", "2a", 0, 0, 0], ["Si", "4d", 0, 0.3389, 0.4616], ["Si", "8e", 0.1959, 0.3406, 0.9653], ["O", "2b", 0, 0.5, 0.3791], ["N", "4c", 0.2281, 0, 0.4358], ["N", "4d", 0, 0.3121, 0.8112], ["N", "8e", 0.1747, 0.2776, 0.3038]], "relaxed_in": "r²SCAN", "starting_structure": "a calculated one from the Materials Project"}, "values": {"electronic_permittivity": 3.87, "refractive_index": 1.97, "principal_refractive_indices": [1.962, 1.966, 1.977], "birefringence": 0.016, "reflectance_below_the_gap": 0.106, "electronic_polarisability_Å3_per_formula_unit": 22.3, "electronic_permittivity_tensor": [[3.85, 0, 0], [0, 3.87, 0], [0, 0, 3.91]], "born_charges_e": [{"site": "Ba", "mean": 2.78, "tensor": [[2.84, 0, 0], [0, 2.73, 0], [0, 0, 2.77]]}, {"site": "Si1", "mean": 3.31, "tensor": [[3.35, 0, 0], [0, 3.08, 0.1], [0, 0.13, 3.49]]}, {"site": "Si2", "mean": 3.29, "tensor": [[3.14, -0.07, -0.04], [0, 3.56, -0.12], [-0.07, -0.06, 3.19]]}, {"site": "O", "mean": -2.19, "tensor": [[-1.42, 0, 0], [0, -3.46, 0], [0, 0, -1.68]]}, {"site": "N1", "mean": -2.55, "tensor": [[-2.12, 0, -0.21], [0, -3.56, 0], [-0.15, 0, -1.98]]}, {"site": "N2", "mean": -2.53, "tensor": [[-3.04, 0, 0], [0, -1.78, 0.04], [0, 0, -2.76]]}, {"site": "N3", "mean": -2.56, "tensor": [[-2.59, 0.51, 0.14], [0.55, -2.24, 0.34], [0.06, 0.38, -2.84]]}]}, "ground_state": {"method": "r²SCAN", "program": "dft", "energy_above_hull_meV_per_atom": 0, "magnetic_order": "none"}, "run_times": {"this_property": ["HSE06 single point (16 atoms, 3×3×3 k-mesh): 21 s on 16 vCPUs (AMD EPYC).", "HSE06 DFPT permittivity and Born charges with their ground state (16 atoms, 3×3×3 k-mesh): 5.6 min on 16 vCPUs (AMD EPYC).", "HSE06 DFPT permittivity and Born charges with their ground state (16 atoms, 45 k-points): 5.7 min on 32 vCPUs (AMD EPYC).", "Together these used 4.6 vCPU-hours."]}}